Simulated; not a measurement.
{"formula": "SrNiPtAl5", "space_group": "Imm2", "property": "electric field gradients and quadrupole couplings", "method": {"name": "r²SCAN", "program": "our DFT code", "known_error": "These runs use's own PAW data, which differ from the ground state's."}, "notes": ["The gradients are for atoms at rest. Vzz is the tensor's principal value of largest size. A coupling is the size of eQVzz/h, for the isotope's tabulated quadrupole moment Q (Stone, IAEA, INDC(NDS)-0833, 2021). A site's number counts its element's sites in the structure's order.", "Spin–orbit coupling is left out, which can move the gradients at and beside Pt. In our tests it moved some heavy elements' by next to nothing, and Bi's in Bi₂Se₃ by over half.", "At Sr, Ni, Al1, Al2 and Al3, a coarser mesh of k-points may change the gradient by up to a quarter, or by 0.04 × 10²¹ V/m² where it is small.", "We haven't compared a gradient at Pt with measurement, so the known error doesn't cover it."], "caution": "Some of these results are doubtful; see the notes after them.", "values": {"sites": {"Sr": {"Vzz_1e21_V_per_m2": 7.04, "asymmetry": 0.22, "isotope": "87Sr", "quadrupole_coupling_size_MHz": 51.9, "highest_NQR_line_MHz": 8.62}, "Ni": {"Vzz_1e21_V_per_m2": 1.2, "asymmetry": 0.86, "isotope": "61Ni", "quadrupole_coupling_size_MHz": 4.72, "highest_NQR_line_MHz": 2.63}, "Pt": {"Vzz_1e21_V_per_m2": 2.5, "asymmetry": 0.01, "Vzz_axis": "along a"}, "Al1": {"Vzz_1e21_V_per_m2": -5.5, "asymmetry": 0.09, "isotope": "27Al", "quadrupole_coupling_size_MHz": 19.5, "highest_NQR_line_MHz": 5.84}, "Al2": {"Vzz_1e21_V_per_m2": 2.24, "asymmetry": 0.68, "isotope": "27Al", "quadrupole_coupling_size_MHz": 7.95, "highest_NQR_line_MHz": 2.22}, "Al3": {"Vzz_1e21_V_per_m2": 2.11, "asymmetry": 0.72, "isotope": "27Al", "quadrupole_coupling_size_MHz": 7.47, "highest_NQR_line_MHz": 2.07}}}, "structure": {"cell": {"a": 4.054, "b": 7.216, "c": 9.961}, "sites": [["Sr", "2a", 0, 0, 0], ["Ni", "2b", 0, 0.5, 0.2359], ["Pt", "2b", 0, 0.5, 0.7677], ["Al", "2b", 0, 0.5, 0.0092], ["Al", "4d", 0, 0.1824, 0.6631], ["Al", "4d", 0, 0.1965, 0.3401]], "relaxed_in": "r²SCAN", "starting_structure": "a calculated one from the Open Quantum Materials Database"}, "ground_state": {"method": "r²SCAN", "program": "our DFT code", "energy_above_hull_meV_per_atom": 26, "magnetic_order": "none"}, "notes_on_the_results": {"notes": ["At Pt, a coarser mesh of k-points changes the gradient by 5%.", "By Löwdin's projections in our DFT code, Pt's d orbitals hold 9.03 electrons, and dxy + dx²−y² − (dxz + dyz)/2 − dz² is −0.01, with z along the axis of Vzz. These counts move charge from anions to cations, so they compare only between sites with like neighbours, and to about 0.03 electron. A positive imbalance makes Vzz more positive, but uneven p orbitals, which aren't counted, often outweigh it.", "The gradient at Pt is what is left of large parts that cancel.", "The gradient at Ni is less sure than the known error says. In our repeats of gradients over 0.3 × 10²¹ V/m² that passed our other checks, our DFT code's and VASP's sizes differed by over a quarter at 17 of 48 sites of Ni, against 4% of the sites of most other elements.", "Where the asymmetry is near 1, Vzz's sign and axis say little."]}, "run_times": {"this_property": ["Our DFT code, r²SCAN single point with electric field gradients (8 atoms, 2,880 k-points): 2.0 min on 4 vCPUs (Intel Xeon).", "Our DFT code, r²SCAN single point with electric field gradients on a coarser k-mesh as a check (8 atoms, 1,536 k-points): 95 s on 4 vCPUs (Intel Xeon).", "Our DFT code, r²SCAN single point (8 atoms, 576 k-points): 31 s on 4 vCPUs (AMD EPYC).", "Together these used 16 vCPU-minutes."]}}